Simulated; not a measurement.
{"material": "amorphous Al₀.₇Hf₀.₃O₁N₀.₄₃ on 4H-SiC", "family": "amorphous insulators on GaN and silicon carbide", "design": {"channel": "4H-SiC", "host": "Al", "guest": "Hf", "share": 0.3, "nitrogen": 0.3}, "what": "one periodic stack of amorphous Al₀.₇Hf₀.₃O₁N₀.₄₃ and 4H-SiC(0001), with two interfaces", "formula": "Al33Hf14C120H24N23O55Si120", "method": "Quenched from the melt with the learned potential PET-MAD, and partly relaxed in r²SCAN with the channel's inner planes held. The barriers use this stack's line-up, HSE06 edges for the channel, and dielectric-dependent PBE0 edges for the vibrating glass. The channel is two mirrored halves, whose backs are capped with hydrogen and face each other across a gap.", "check_against_measurements": {"summary": "Barriers for holes were compared with 18 photoemission values from three groups, mostly of simple oxides on GaN. A change of insulator within one group's values was 0.63 eV off, against 1.03 eV for predicting no change, but among the metal oxides alone it was hardly better than predicting no change. Barriers for electrons failed the same check (1.6 eV off, no better than no change), and oxynitrides, the interface's own dipole and the other properties are unchecked.", "properties": {"barrier for holes": {"bar": "missed, with an error in a change of 0.63 eV, where 0.5 was allowed and predicting no change gives 1.03", "least_change_taken_as_resolved": "0.65 eV"}}, "failed": {"barrier for electrons": "an error in a change of 1.63 eV, against a bar of 0.50 and 1.60 for predicting no change"}}, "known_limit": "Against 12 measured cases on GaN and SiC, ten of this method's conduction edges were within about 0.8 eV, as often high as low. MgO's was about 3 eV too low, and that of an oxide of Al and Ti 1.5 eV too high. So a change in the barrier for electrons between insulators was no better than predicting none.", "caveats": ["By our own rule, a cell is partly crystallised if its cations' strongest Bragg peak is over half a perfect crystal's. Glassy ones have 0.15 to 0.4 of it, and some lie between.", "The hybrid's gaps of these glasses can miss those of real films by about 2 eV either way. Silica's is 9.9 eV against a measured 8.9 (Afanas'ev and Stesmans, 2000), and MgO's barriers on GaN are 2.3 eV for holes and 0.1 for electrons, against a measured 1.2 and 2.8 (Supardan and colleagues, 2019)."], "against_photoemission": "This very pair wasn't compared. In the check's Al₂Hf₂O₇ on 4H-SiC, the insulator's conduction edge over the channel's valence edge is 0.24 eV below one group's measured value, and the barrier for holes is 1.01 eV above one group's measured value. Nitrogen moves the valence edge, and this design may miss by another amount.", "quench_ps": 13.8, "partly_crystallised": false, "strongest_bragg_peak_of_the_cations": 0.237, "barriers_ev": {"electrons": 0.339, "holes": 1.586}, "r2scan_gap_at_one_k_point_ev": 2.411, "largest_force_left_ev_angstrom": 0.084, "structure_from_learned_potential": {"lattice_angstrom": [[9.228, 5.328, 0.0], [-9.228, 5.328, 0.0], [0.0, 0.0, 45.011]], "sites_fractional": [["Si", 0.9975, 0.5004, 0.6067], ["Si", 0.1652, 0.8339, 0.6059], ["Si", 0.9983, 0.9989, 0.6088], ["Si", 0.1647, 0.3338, 0.6119], ["Si", 0.3329, 0.6653, 0.6078], ["Si", 0.332, 0.1656, 0.6119], ["Si", 0.4957, 0.4965, 0.6096], ["Si", 0.6625, 0.8296, 0.6099], ["Si", 0.4977, 0.998, 0.6081], ["Si", 0.661, 0.3296, 0.61], ["Si", 0.8335, 0.6673, 0.6077], ["Si", 0.83, 0.1633, 0.6117], ["C", 0.1653, 0.6661, 0.594], ["C", 0.3322, 0.0012, 0.5942], ["C", 0.1664, 0.1676, 0.5965], ["C", 0.3306, 0.4979, 0.5952], ["C", 0.4991, 0.8319, 0.5943], ["C", 0.496, 0.3302, 0.5957], ["C", 0.6647, 0.664, 0.5956], ["C", 0.8306, 0.9985, 0.5962], ["C", 0.6659, 0.1651, 0.5959], ["C", 0.8295, 0.4982, 0.5947], ["C", 0.9981, 0.8327, 0.5939], ["C", 0.9967, 0.3308, 0.5963], ["Si", 0.1667, 0.6666, 0.5522], ["Si", 0.3334, 0.0011, 0.5527], ["Si", 0.1672, 0.1675, 0.554], ["Si", 0.3327, 0.4991, 0.5533], ["Si", 0.5002, 0.8331, 0.5528], ["Si", 0.4986, 0.3322, 0.5536], ["Si", 0.6659, 0.6661, 0.5532], ["Si", 0.8327, 0.0002, 0.5537], ["Si", 0.667, 0.1665, 0.5535], ["Si", 0.832, 0.4993, 0.5527], ["Si", 0.9995, 0.8334, 0.5523], ["Si", 0.9992, 0.332, 0.5536], ["C", 0.1667, 0.5, 0.539], ["C", 0.3333, 0.8333, 0.539], ["C", 0.1667, 1.0, 0.539], ["C", 0.3333, 0.3333, 0.539], ["C", 0.5, 0.6667, 0.539], ["C", 0.5, 0.1667, 0.539], ["C", 0.6667, 0.5, 0.539], ["C", 0.8333, 0.8333, 0.539], ["C", 0.6667, 1.0, 0.539], ["C", 0.8333, 0.3333, 0.539], ["C", 0.0, 0.6667, 0.539], ["C", 0.0, 0.1667, 0.539], ["Si", 0.1667, 0.5, 0.497], ["Si", 0.3333, 0.8333, 0.497], ["Si", 0.1667, 1.0, 0.497], ["Si", 0.3333, 0.3333, 0.497], ["Si", 0.5, 0.6667, 0.497], ["Si", 0.5, 0.1667, 0.497], ["Si", 0.6667, 0.5, 0.497], ["Si", 0.8333, 0.8333, 0.497], ["Si", 0.6667, 1.0, 0.497], ["Si", 0.8333, 0.3333, 0.497], ["Si", 0.0, 0.6667, 0.497], ["Si", 0.0, 0.1667, 0.497], ["C", 0.1667, 0.6667, 0.4829], ["C", 0.3333, 0.0, 0.4829], ["C", 0.1667, 0.1667, 0.4829], ["C", 0.3333, 0.5, 0.4829], ["C", 0.5, 0.8333, 0.4829], ["C", 0.5, 0.3333, 0.4829], ["C", 0.6667, 0.6667, 0.4829], ["C", 0.8333, 0.0, 0.4829], ["C", 0.6667, 0.1667, 0.4829], ["C", 0.8333, 0.5, 0.4829], ["C", 0.0, 0.8333, 0.4829], ["C", 0.0, 0.3333, 0.4829], ["Si", 0.1667, 0.6667, 0.441], ["Si", 0.3333, 0.0, 0.441], ["Si", 0.1667, 0.1667, 0.441], ["Si", 0.3333, 0.5, 0.441], ["Si", 0.5, 0.8333, 0.441], ["Si", 0.5, 0.3333, 0.441], ["Si", 0.6667, 0.6667, 0.441], ["Si", 0.8333, 0.0, 0.441], ["Si", 0.6667, 0.1667, 0.441], ["Si", 0.8333, 0.5, 0.441], ["Si", 0.0, 0.8333, 0.441], ["Si", 0.0, 0.3333, 0.441], ["C", 1.0, 0.5, 0.4272], ["C", 0.1667, 0.8333, 0.4272], ["C", 0.0, 0.0, 0.4272], ["C", 0.1667, 0.3333, 0.4272], ["C", 0.3333, 0.6667, 0.4272], ["C", 0.3333, 0.1667, 0.4272], ["C", 0.5, 0.5, 0.4272], ["C", 0.6667, 0.8333, 0.4272], ["C", 0.5, 1.0, 0.4272], ["C", 0.6667, 0.3333, 0.4272], ["C", 0.8333, 0.6667, 0.4272], ["C", 0.8333, 0.1667, 0.4272], ["Si", 1.0, 0.5, 0.3851], ["Si", 0.1667, 0.8333, 0.3851], ["Si", 0.0, 0.0, 0.3851], ["Si", 0.1667, 0.3333, 0.3851], ["Si", 0.3333, 0.6667, 0.3851], ["Si", 0.3333, 0.1667, 0.3851], ["Si", 0.5, 0.5, 0.3851], ["Si", 0.6667, 0.8333, 0.3851], ["Si", 0.5, 1.0, 0.3851], ["Si", 0.6667, 0.3333, 0.3851], ["Si", 0.8333, 0.6667, 0.3851], ["Si", 0.8333, 0.1667, 0.3851], ["C", 0.1667, 0.6667, 0.3711], ["C", 0.3333, 0.0, 0.3711], ["C", 0.1667, 0.1667, 0.3711], ["C", 0.3333, 0.5, 0.3711], ["C", 0.5, 0.8333, 0.3711], ["C", 0.5, 0.3333, 0.3711], ["C", 0.6667, 0.6667, 0.3711], ["C", 0.8333, 0.0, 0.3711], ["C", 0.6667, 0.1667, 0.3711], ["C", 0.8333, 0.5, 0.3711], ["C", 0.0, 0.8333, 0.3711], ["C", 0.0, 0.3333, 0.3711], ["H", 0.1667, 0.6667, 0.3473], ["H", 0.3333, 0.0, 0.3473], ["H", 0.1667, 0.1667, 0.3473], ["H", 0.3333, 0.5, 0.3473], ["H", 0.5, 0.8333, 0.3473], ["H", 0.5, 0.3333, 0.3473], ["H", 0.6667, 0.6667, 0.3473], ["H", 0.8333, 0.0, 0.3473], ["H", 0.6667, 0.1667, 0.3473], ["H", 0.8333, 0.5, 0.3473], ["H", 0.0, 0.8333, 0.3473], ["H", 0.0, 0.3333, 0.3473], ["Si", 0.0027, 0.5064, 0.9995], ["Si", 0.1674, 0.8373, 0.9997], ["Si", 0.0092, 0.0106, 0.9987], ["Si", 0.1662, 0.3407, 0.002], ["Si", 0.3327, 0.6728, 0.9998], ["Si", 0.3377, 0.1752, 0.0009], ["Si", 0.4969, 0.5029, 0.9991], ["Si", 0.6656, 0.8374, 0.999], ["Si", 0.504, 0.0064, 0.0001], ["Si", 0.6686, 0.3372, 0.9993], ["Si", 0.8303, 0.668, 0.9986], ["Si", 0.8338, 0.1721, 0.0019], ["C", 0.1684, 0.6716, 0.0143], ["C", 0.3353, 0.0053, 0.0132], ["C", 0.1706, 0.1737, 0.0144], ["C", 0.3347, 0.5074, 0.0139], ["C", 0.5001, 0.8374, 0.0134], ["C", 0.5025, 0.3398, 0.0139], ["C", 0.6651, 0.6697, 0.0128], ["C", 0.8361, 0.0031, 0.0131], ["C", 0.667, 0.1709, 0.0148], ["C", 0.8347, 0.5047, 0.0131], ["C", 0.9992, 0.837, 0.0125], ["C", 0.9987, 0.3387, 0.0149], ["Si", 0.1671, 0.6673, 0.056], ["Si", 0.3338, 0.0008, 0.0557], ["Si", 0.1672, 0.1674, 0.0562], ["Si", 0.334, 0.5018, 0.056], ["Si", 0.4999, 0.8338, 0.0558], ["Si", 0.5005, 0.3348, 0.0559], ["Si", 0.6665, 0.6671, 0.0554], ["Si", 0.8339, 0.9999, 0.0556], ["Si", 0.6665, 0.1674, 0.0563], ["Si", 0.8336, 0.501, 0.0554], ["Si", 0.9993, 0.8336, 0.0553], ["Si", 0.9995, 0.3344, 0.0564], ["C", 0.1667, 0.5, 0.0698], ["C", 0.3333, 0.8333, 0.0698], ["C", 0.1667, 1.0, 0.0698], ["C", 0.3333, 0.3333, 0.0698], ["C", 0.5, 0.6667, 0.0698], ["C", 0.5, 0.1667, 0.0698], ["C", 0.6667, 0.5, 0.0698], ["C", 0.8333, 0.8333, 0.0698], ["C", 0.6667, 1.0, 0.0698], ["C", 0.8333, 0.3333, 0.0698], ["C", 0.0, 0.6667, 0.0698], ["C", 0.0, 0.1667, 0.0698], ["Si", 0.1667, 0.5, 0.1119], ["Si", 0.3333, 0.8333, 0.1119], ["Si", 0.1667, 1.0, 0.1119], ["Si", 0.3333, 0.3333, 0.1119], ["Si", 0.5, 0.6667, 0.1119], ["Si", 0.5, 0.1667, 0.1119], ["Si", 0.6667, 0.5, 0.1119], ["Si", 0.8333, 0.8333, 0.1119], ["Si", 0.6667, 1.0, 0.1119], ["Si", 0.8333, 0.3333, 0.1119], ["Si", 0.0, 0.6667, 0.1119], ["Si", 0.0, 0.1667, 0.1119], ["C", 0.1667, 0.6667, 0.1259], ["C", 0.3333, 0.0, 0.1259], ["C", 0.1667, 0.1667, 0.1259], ["C", 0.3333, 0.5, 0.1259], ["C", 0.5, 0.8333, 0.1259], ["C", 0.5, 0.3333, 0.1259], ["C", 0.6667, 0.6667, 0.1259], ["C", 0.8333, 0.0, 0.1259], ["C", 0.6667, 0.1667, 0.1259], ["C", 0.8333, 0.5, 0.1259], ["C", 0.0, 0.8333, 0.1259], ["C", 0.0, 0.3333, 0.1259], ["Si", 0.1667, 0.6667, 0.1678], ["Si", 0.3333, 0.0, 0.1678], ["Si", 0.1667, 0.1667, 0.1678], ["Si", 0.3333, 0.5, 0.1678], ["Si", 0.5, 0.8333, 0.1678], ["Si", 0.5, 0.3333, 0.1678], ["Si", 0.6667, 0.6667, 0.1678], ["Si", 0.8333, 0.0, 0.1678], ["Si", 0.6667, 0.1667, 0.1678], ["Si", 0.8333, 0.5, 0.1678], ["Si", 0.0, 0.8333, 0.1678], ["Si", 0.0, 0.3333, 0.1678], ["C", 1.0, 0.5, 0.1817], ["C", 0.1667, 0.8333, 0.1817], ["C", 0.0, 0.0, 0.1817], ["C", 0.1667, 0.3333, 0.1817], ["C", 0.3333, 0.6667, 0.1817], ["C", 0.3333, 0.1667, 0.1817], ["C", 0.5, 0.5, 0.1817], ["C", 0.6667, 0.8333, 0.1817], ["C", 0.5, 1.0, 0.1817], ["C", 0.6667, 0.3333, 0.1817], ["C", 0.8333, 0.6667, 0.1817], ["C", 0.8333, 0.1667, 0.1817], ["Si", 1.0, 0.5, 0.2238], ["Si", 0.1667, 0.8333, 0.2238], ["Si", 0.0, 0.0, 0.2238], ["Si", 0.1667, 0.3333, 0.2238], ["Si", 0.3333, 0.6667, 0.2238], ["Si", 0.3333, 0.1667, 0.2238], ["Si", 0.5, 0.5, 0.2238], ["Si", 0.6667, 0.8333, 0.2238], ["Si", 0.5, 1.0, 0.2238], ["Si", 0.6667, 0.3333, 0.2238], ["Si", 0.8333, 0.6667, 0.2238], ["Si", 0.8333, 0.1667, 0.2238], ["C", 0.1667, 0.6667, 0.2378], ["C", 0.3333, 0.0, 0.2378], ["C", 0.1667, 0.1667, 0.2378], ["C", 0.3333, 0.5, 0.2378], ["C", 0.5, 0.8333, 0.2378], ["C", 0.5, 0.3333, 0.2378], ["C", 0.6667, 0.6667, 0.2378], ["C", 0.8333, 0.0, 0.2378], ["C", 0.6667, 0.1667, 0.2378], ["C", 0.8333, 0.5, 0.2378], ["C", 0.0, 0.8333, 0.2378], ["C", 0.0, 0.3333, 0.2378], ["H", 0.1667, 0.6667, 0.2615], ["H", 0.3333, 0.0, 0.2615], ["H", 0.1667, 0.1667, 0.2615], ["H", 0.3333, 0.5, 0.2615], ["H", 0.5, 0.8333, 0.2615], ["H", 0.5, 0.3333, 0.2615], ["H", 0.6667, 0.6667, 0.2615], ["H", 0.8333, 0.0, 0.2615], ["H", 0.6667, 0.1667, 0.2615], ["H", 0.8333, 0.5, 0.2615], ["H", 0.0, 0.8333, 0.2615], ["H", 0.0, 0.3333, 0.2615], ["O", 0.5225, 0.835, 0.7999], ["Hf", 0.3756, 0.8494, 0.7779], ["O", 0.3001, 0.833, 0.6956], ["N", 0.1924, 0.968, 0.8564], ["N", 0.5366, 0.3662, 0.9118], ["Al", 0.4851, 0.7169, 0.9386], ["N", 0.3515, 0.3285, 0.8552], ["Al", 0.1574, 0.6785, 0.9454], ["N", 0.8092, 0.5651, 0.6983], ["O", 0.5188, 0.7194, 0.8505], ["Al", 0.8211, 0.4879, 0.6612], ["O", 0.8464, 0.2918, 0.8494], ["O", 0.0211, 0.5239, 0.9634], ["N", 0.5204, 0.6194, 0.7016], ["Al", 0.3275, 0.8307, 0.6573], ["Al", 0.632, 0.5339, 0.713], ["Al", 0.6104, 0.9976, 0.8818], ["N", 0.0316, 0.0285, 0.9602], ["O", 0.0457, 0.5865, 0.7366], ["Al", 0.7651, 0.5741, 0.8328], ["O", 0.5424, 0.8371, 0.9049], ["N", 0.3709, 0.7358, 0.7417], ["Hf", 0.6959, 0.8666, 0.8209], ["Hf", 0.3167, 0.6224, 0.8309], ["O", 0.2233, 0.1806, 0.807], ["N", 0.1647, 0.3509, 0.6497], ["Al", 0.1927, 0.1359, 0.8455], ["Hf", 0.4472, 0.5897, 0.7477], ["Al", 0.8433, 0.6745, 0.8879], ["O", 0.655, 0.8189, 0.6455], ["Al", 0.1585, 0.9911, 0.6615], ["O", 0.3452, 0.1835, 0.9635], ["Hf", 0.5099, 0.1787, 0.9342], ["O", 0.8071, 0.8394, 0.6966], ["Al", 0.6335, 0.7901, 0.6832], ["O", 0.9898, 0.5085, 0.6442], ["O", 0.7158, 0.714, 0.9091], ["N", 0.3287, 0.1519, 0.6512], ["Hf", 0.8518, 0.8667, 0.9374], ["O", 0.4819, 0.4909, 0.6457], ["O", 0.9967, 0.3735, 0.7799], ["O", 0.495, 0.0302, 0.7503], ["O", 0.8487, 0.6626, 0.645], ["O", 0.8292, 0.1581, 0.6488], ["O", 0.4266, 0.5709, 0.9112], ["O", 0.7445, 0.9911, 0.8596], ["Hf", 0.8461, 0.1845, 0.7699], ["Al", 0.7179, 0.488, 0.9373], ["Al", 0.397, 0.407, 0.9285], ["O", 0.2939, 0.7953, 0.8467], ["Hf", 0.9759, 0.9862, 0.7267], ["O", 0.0643, 0.8952, 0.6935], ["Al", 0.1986, 0.104, 0.937], ["O", 0.4813, 0.9841, 0.6442], ["Al", 0.3511, 0.2628, 0.7338], ["N", 0.938, 0.6439, 0.8539], ["O", 0.1695, 0.8289, 0.9637], ["O", 0.7516, 0.7115, 0.8112], ["O", 0.6715, 0.1893, 0.7943], ["O", 0.6036, 0.9244, 0.698], ["O", 0.3282, 0.6829, 0.9609], ["N", 0.6606, 0.3332, 0.9619], ["Al", 0.8958, 0.1549, 0.8423], ["Al", 0.1606, 0.8801, 0.8943], ["O", 0.9845, 0.8445, 0.9049], ["N", 0.2088, 0.2633, 0.9152], ["Al", 0.2569, 0.0889, 0.7773], ["O", 0.8419, 0.5304, 0.9078], ["N", 0.2823, 0.9583, 0.7998], ["O", 0.5241, 0.0177, 0.9633], ["N", 0.8495, 0.0634, 0.8054], ["Al", 0.5346, 0.393, 0.8705], ["O", 0.8382, 0.0353, 0.9201], ["Hf", 0.7626, 0.1384, 0.6911], ["O", 0.5408, 0.0771, 0.8529], ["Hf", 0.0048, 0.5029, 0.8801], ["O", 0.9127, 0.855, 0.7596], ["N", 0.634, 0.5757, 0.7533], ["O", 0.3062, 0.4009, 0.7301], ["Hf", 0.104, 0.7674, 0.8225], ["N", 0.6174, 0.3779, 0.8324], ["O", 0.9171, 0.6191, 0.7903], ["Al", 0.469, 0.9501, 0.7144], ["O", 0.2881, 0.0268, 0.9169], ["O", 0.4771, 0.339, 0.7015], ["O", 0.7524, 0.3199, 0.7436], ["O", 0.0058, 0.9811, 0.6446], ["N", 0.1885, 0.092, 0.7402], ["Al", 0.873, 0.4628, 0.7204], ["N", 0.6618, 0.3343, 0.6478], ["Al", 0.8005, 0.6852, 0.7736], ["Al", 0.5689, 0.6875, 0.8857], ["Hf", 0.4268, 0.3654, 0.808], ["O", 0.561, 0.1322, 0.6965], ["O", 0.1592, 0.3489, 0.9666], ["O", 0.1984, 0.5265, 0.6933], ["Hf", 0.3458, 0.4468, 0.6793], ["O", 0.634, 0.1112, 0.9124], ["O", 0.4827, 0.5043, 0.9624], ["O", 0.6624, 0.5894, 0.8652], ["Al", 0.894, 0.7553, 0.6805], ["N", 0.1769, 0.4899, 0.8615], ["O", 0.1466, 0.7039, 0.9062], ["O", 0.1742, 0.8412, 0.6434], ["O", 0.3269, 0.6773, 0.6441], ["N", 0.8752, 0.1176, 0.7276], ["N", 0.4446, 0.2608, 0.7695], ["Al", 0.2037, 0.3419, 0.8764], ["O", 0.3907, 0.5256, 0.7967], ["O", 0.8305, 0.1703, 0.9652], ["N", 0.1923, 0.6635, 0.7982], ["O", 0.9844, 0.3581, 0.909], ["O", 0.9001, 0.3681, 0.6907], ["N", 0.6556, 0.8425, 0.9602], ["Al", 0.6853, 0.0253, 0.9428], ["Al", 0.2183, 0.6638, 0.7169], ["Al", 0.0333, 0.5486, 0.776], ["O", 0.8126, 0.6613, 0.9612], ["Al", 0.0609, 0.4212, 0.6675], ["O", 0.0583, 0.179, 0.858], ["Al", 0.6773, 0.2426, 0.8318], ["Al", 0.5038, 0.2268, 0.6714], ["Hf", 0.0126, 0.2327, 0.9356], ["Al", 0.3586, 0.9827, 0.8399], ["Al", 0.5856, 0.2167, 0.763]]}, "structure_after_r2scan": {"lattice_angstrom": [[9.228, 5.328, 0.0], [-9.228, 5.328, 0.0], [0.0, 0.0, 45.011]], "sites_fractional": [["Si", 0.9987, 0.4987, 0.6068], ["Si", 0.166, 0.8322, 0.6058], ["Si", 0.9993, 0.9975, 0.6089], ["Si", 0.1657, 0.3317, 0.6115], ["Si", 0.3336, 0.6643, 0.6076], ["Si", 0.333, 0.1645, 0.6116], ["Si", 0.4965, 0.4957, 0.6092], ["Si", 0.6638, 0.8279, 0.6099], ["Si", 0.4985, 0.9962, 0.6079], ["Si", 0.6618, 0.3279, 0.6098], ["Si", 0.8344, 0.6657, 0.6078], ["Si", 0.8305, 0.1609, 0.6112], ["C", 0.1655, 0.6645, 0.594], ["C", 0.333, 0.9999, 0.5942], ["C", 0.1668, 0.1659, 0.5963], ["C", 0.3314, 0.4971, 0.595], ["C", 0.5004, 0.8308, 0.5943], ["C", 0.4971, 0.3295, 0.5956], ["C", 0.6658, 0.6628, 0.5956], ["C", 0.8316, 0.9967, 0.5961], ["C", 0.6663, 0.1635, 0.5957], ["C", 0.8308, 0.497, 0.5949], ["C", 0.9988, 0.8312, 0.594], ["C", 0.9974, 0.3295, 0.5962], ["Si", 0.1666, 0.6662, 0.5523], ["Si", 0.3335, 0.001, 0.5527], ["Si", 0.1674, 0.1672, 0.5538], ["Si", 0.3328, 0.4991, 0.5532], ["Si", 0.5005, 0.8329, 0.5528], ["Si", 0.4987, 0.3319, 0.5535], ["Si", 0.6663, 0.6658, 0.5532], ["Si", 0.8328, 0.9997, 0.5536], ["Si", 0.6669, 0.166, 0.5534], ["Si", 0.8322, 0.499, 0.5528], ["Si", 0.9996, 0.8331, 0.5524], ["Si", 0.9994, 0.3318, 0.5535], ["C", 0.1667, 0.5, 0.539], ["C", 0.3333, 0.8333, 0.539], ["C", 0.1667, 1.0, 0.539], ["C", 0.3333, 0.3333, 0.539], ["C", 0.5, 0.6667, 0.539], ["C", 0.5, 0.1667, 0.539], ["C", 0.6667, 0.5, 0.539], ["C", 0.8333, 0.8333, 0.539], ["C", 0.6667, 1.0, 0.539], ["C", 0.8333, 0.3333, 0.539], ["C", 0.0, 0.6667, 0.539], ["C", 0.0, 0.1667, 0.539], ["Si", 0.1667, 0.5, 0.497], ["Si", 0.3333, 0.8333, 0.497], ["Si", 0.1667, 1.0, 0.497], ["Si", 0.3333, 0.3333, 0.497], ["Si", 0.5, 0.6667, 0.497], ["Si", 0.5, 0.1667, 0.497], ["Si", 0.6667, 0.5, 0.497], ["Si", 0.8333, 0.8333, 0.497], ["Si", 0.6667, 1.0, 0.497], ["Si", 0.8333, 0.3333, 0.497], ["Si", 0.0, 0.6667, 0.497], ["Si", 0.0, 0.1667, 0.497], ["C", 0.1667, 0.6667, 0.4829], ["C", 0.3333, 0.0, 0.4829], ["C", 0.1667, 0.1667, 0.4829], ["C", 0.3333, 0.5, 0.4829], ["C", 0.5, 0.8333, 0.4829], ["C", 0.5, 0.3333, 0.4829], ["C", 0.6667, 0.6667, 0.4829], ["C", 0.8333, 0.0, 0.4829], ["C", 0.6667, 0.1667, 0.4829], ["C", 0.8333, 0.5, 0.4829], ["C", 0.0, 0.8333, 0.4829], ["C", 0.0, 0.3333, 0.4829], ["Si", 0.1667, 0.6667, 0.441], ["Si", 0.3333, 0.0, 0.441], ["Si", 0.1667, 0.1667, 0.441], ["Si", 0.3333, 0.5, 0.441], ["Si", 0.5, 0.8333, 0.441], ["Si", 0.5, 0.3333, 0.441], ["Si", 0.6667, 0.6667, 0.441], ["Si", 0.8333, 0.0, 0.441], ["Si", 0.6667, 0.1667, 0.441], ["Si", 0.8333, 0.5, 0.441], ["Si", 0.0, 0.8333, 0.441], ["Si", 0.0, 0.3333, 0.441], ["C", 1.0, 0.5, 0.4272], ["C", 0.1667, 0.8333, 0.4272], ["C", 0.0, 0.0, 0.4272], ["C", 0.1667, 0.3333, 0.4272], ["C", 0.3333, 0.6667, 0.4272], ["C", 0.3333, 0.1667, 0.4272], ["C", 0.5, 0.5, 0.4272], ["C", 0.6667, 0.8333, 0.4272], ["C", 0.5, 1.0, 0.4272], ["C", 0.6667, 0.3333, 0.4272], ["C", 0.8333, 0.6667, 0.4272], ["C", 0.8333, 0.1667, 0.4272], ["Si", 1.0, 0.5, 0.3851], ["Si", 0.1667, 0.8333, 0.3851], ["Si", 0.0, 0.0, 0.3851], ["Si", 0.1667, 0.3333, 0.3851], ["Si", 0.3333, 0.6667, 0.3851], ["Si", 0.3333, 0.1667, 0.3851], ["Si", 0.5, 0.5, 0.3851], ["Si", 0.6667, 0.8333, 0.3851], ["Si", 0.5, 1.0, 0.3851], ["Si", 0.6667, 0.3333, 0.3851], ["Si", 0.8333, 0.6667, 0.3851], ["Si", 0.8333, 0.1667, 0.3851], ["C", 0.1667, 0.6667, 0.3711], ["C", 0.3333, 0.0, 0.3711], ["C", 0.1667, 0.1667, 0.3711], ["C", 0.3333, 0.5, 0.3711], ["C", 0.5, 0.8333, 0.3711], ["C", 0.5, 0.3333, 0.3711], ["C", 0.6667, 0.6667, 0.3711], ["C", 0.8333, 0.0, 0.3711], ["C", 0.6667, 0.1667, 0.3711], ["C", 0.8333, 0.5, 0.3711], ["C", 0.0, 0.8333, 0.3711], ["C", 0.0, 0.3333, 0.3711], ["H", 0.1667, 0.6667, 0.3473], ["H", 0.3333, 0.0, 0.3473], ["H", 0.1667, 0.1667, 0.3473], ["H", 0.3333, 0.5, 0.3473], ["H", 0.5, 0.8333, 0.3473], ["H", 0.5, 0.3333, 0.3473], ["H", 0.6667, 0.6667, 0.3473], ["H", 0.8333, 0.0, 0.3473], ["H", 0.6667, 0.1667, 0.3473], ["H", 0.8333, 0.5, 0.3473], ["H", 0.0, 0.8333, 0.3473], ["H", 0.0, 0.3333, 0.3473], ["Si", 0.0026, 0.5039, 0.9994], ["Si", 0.1676, 0.8342, 0.9995], ["Si", 0.0096, 0.0075, 0.9986], ["Si", 0.1655, 0.3379, 0.0018], ["Si", 0.3326, 0.6698, 1.0], ["Si", 0.3377, 0.1729, 0.0008], ["Si", 0.4967, 0.502, 0.9992], ["Si", 0.6664, 0.8346, 0.9993], ["Si", 0.504, 0.0033, 0.0003], ["Si", 0.6687, 0.3339, 0.9994], ["Si", 0.8301, 0.6639, 0.9988], ["Si", 0.8335, 0.1689, 0.0015], ["C", 0.1686, 0.6693, 0.0143], ["C", 0.3351, 0.003, 0.013], ["C", 0.171, 0.1717, 0.0143], ["C", 0.3338, 0.5045, 0.014], ["C", 0.5001, 0.8348, 0.0135], ["C", 0.5024, 0.3384, 0.0136], ["C", 0.6655, 0.6671, 0.013], ["C", 0.8367, 0.0011, 0.0131], ["C", 0.6672, 0.168, 0.0148], ["C", 0.8348, 0.5018, 0.0133], ["C", 0.9993, 0.8341, 0.0123], ["C", 0.9983, 0.3361, 0.0147], ["Si", 0.1671, 0.6669, 0.056], ["Si", 0.3337, 0.0004, 0.0556], ["Si", 0.1672, 0.1671, 0.0561], ["Si", 0.3336, 0.5011, 0.056], ["Si", 0.4998, 0.8333, 0.0558], ["Si", 0.5005, 0.3346, 0.0557], ["Si", 0.6664, 0.6665, 0.0555], ["Si", 0.8341, 0.9996, 0.0555], ["Si", 0.6667, 0.167, 0.0562], ["Si", 0.8336, 0.5003, 0.0555], ["Si", 0.9993, 0.833, 0.0552], ["Si", 0.9991, 0.334, 0.0562], ["C", 0.1667, 0.5, 0.0698], ["C", 0.3333, 0.8333, 0.0698], ["C", 0.1667, 1.0, 0.0698], ["C", 0.3333, 0.3333, 0.0698], ["C", 0.5, 0.6667, 0.0698], ["C", 0.5, 0.1667, 0.0698], ["C", 0.6667, 0.5, 0.0698], ["C", 0.8333, 0.8333, 0.0698], ["C", 0.6667, 1.0, 0.0698], ["C", 0.8333, 0.3333, 0.0698], ["C", 0.0, 0.6667, 0.0698], ["C", 0.0, 0.1667, 0.0698], ["Si", 0.1667, 0.5, 0.1119], ["Si", 0.3333, 0.8333, 0.1119], ["Si", 0.1667, 1.0, 0.1119], ["Si", 0.3333, 0.3333, 0.1119], ["Si", 0.5, 0.6667, 0.1119], ["Si", 0.5, 0.1667, 0.1119], ["Si", 0.6667, 0.5, 0.1119], ["Si", 0.8333, 0.8333, 0.1119], ["Si", 0.6667, 1.0, 0.1119], ["Si", 0.8333, 0.3333, 0.1119], ["Si", 0.0, 0.6667, 0.1119], ["Si", 0.0, 0.1667, 0.1119], ["C", 0.1667, 0.6667, 0.1259], ["C", 0.3333, 0.0, 0.1259], ["C", 0.1667, 0.1667, 0.1259], ["C", 0.3333, 0.5, 0.1259], ["C", 0.5, 0.8333, 0.1259], ["C", 0.5, 0.3333, 0.1259], ["C", 0.6667, 0.6667, 0.1259], ["C", 0.8333, 0.0, 0.1259], ["C", 0.6667, 0.1667, 0.1259], ["C", 0.8333, 0.5, 0.1259], ["C", 0.0, 0.8333, 0.1259], ["C", 0.0, 0.3333, 0.1259], ["Si", 0.1667, 0.6667, 0.1678], ["Si", 0.3333, 0.0, 0.1678], ["Si", 0.1667, 0.1667, 0.1678], ["Si", 0.3333, 0.5, 0.1678], ["Si", 0.5, 0.8333, 0.1678], ["Si", 0.5, 0.3333, 0.1678], ["Si", 0.6667, 0.6667, 0.1678], ["Si", 0.8333, 0.0, 0.1678], ["Si", 0.6667, 0.1667, 0.1678], ["Si", 0.8333, 0.5, 0.1678], ["Si", 0.0, 0.8333, 0.1678], ["Si", 0.0, 0.3333, 0.1678], ["C", 1.0, 0.5, 0.1817], ["C", 0.1667, 0.8333, 0.1817], ["C", 0.0, 0.0, 0.1817], ["C", 0.1667, 0.3333, 0.1817], ["C", 0.3333, 0.6667, 0.1817], ["C", 0.3333, 0.1667, 0.1817], ["C", 0.5, 0.5, 0.1817], ["C", 0.6667, 0.8333, 0.1817], ["C", 0.5, 1.0, 0.1817], ["C", 0.6667, 0.3333, 0.1817], ["C", 0.8333, 0.6667, 0.1817], ["C", 0.8333, 0.1667, 0.1817], ["Si", 1.0, 0.5, 0.2238], ["Si", 0.1667, 0.8333, 0.2238], ["Si", 0.0, 0.0, 0.2238], ["Si", 0.1667, 0.3333, 0.2238], ["Si", 0.3333, 0.6667, 0.2238], ["Si", 0.3333, 0.1667, 0.2238], ["Si", 0.5, 0.5, 0.2238], ["Si", 0.6667, 0.8333, 0.2238], ["Si", 0.5, 1.0, 0.2238], ["Si", 0.6667, 0.3333, 0.2238], ["Si", 0.8333, 0.6667, 0.2238], ["Si", 0.8333, 0.1667, 0.2238], ["C", 0.1667, 0.6667, 0.2378], ["C", 0.3333, 0.0, 0.2378], ["C", 0.1667, 0.1667, 0.2378], ["C", 0.3333, 0.5, 0.2378], ["C", 0.5, 0.8333, 0.2378], ["C", 0.5, 0.3333, 0.2378], ["C", 0.6667, 0.6667, 0.2378], ["C", 0.8333, 0.0, 0.2378], ["C", 0.6667, 0.1667, 0.2378], ["C", 0.8333, 0.5, 0.2378], ["C", 0.0, 0.8333, 0.2378], ["C", 0.0, 0.3333, 0.2378], ["H", 0.1667, 0.6667, 0.2615], ["H", 0.3333, 0.0, 0.2615], ["H", 0.1667, 0.1667, 0.2615], ["H", 0.3333, 0.5, 0.2615], ["H", 0.5, 0.8333, 0.2615], ["H", 0.5, 0.3333, 0.2615], ["H", 0.6667, 0.6667, 0.2615], ["H", 0.8333, 0.0, 0.2615], ["H", 0.6667, 0.1667, 0.2615], ["H", 0.8333, 0.5, 0.2615], ["H", 0.0, 0.8333, 0.2615], ["H", 0.0, 0.3333, 0.2615], ["O", 0.5384, 0.8214, 0.7973], ["Hf", 0.3881, 0.8423, 0.7779], ["O", 0.3046, 0.8276, 0.6959], ["N", 0.1981, 0.9572, 0.8563], ["N", 0.5437, 0.3609, 0.9121], ["Al", 0.4874, 0.6947, 0.9404], ["N", 0.3574, 0.319, 0.8554], ["Al", 0.1608, 0.674, 0.9456], ["N", 0.8161, 0.5589, 0.6983], ["O", 0.5256, 0.7112, 0.8502], ["Al", 0.8231, 0.4833, 0.6609], ["O", 0.8529, 0.2825, 0.8496], ["O", 0.0207, 0.5219, 0.9634], ["N", 0.5243, 0.6097, 0.7015], ["Al", 0.3297, 0.8288, 0.6574], ["Al", 0.6368, 0.5252, 0.713], ["Al", 0.6142, 0.9854, 0.882], ["N", 0.0333, 0.0237, 0.96], ["O", 0.0524, 0.5769, 0.7364], ["Al", 0.7705, 0.5632, 0.8333], ["O", 0.5462, 0.826, 0.9054], ["N", 0.3777, 0.73, 0.7413], ["Hf", 0.705, 0.8558, 0.821], ["Hf", 0.3218, 0.6111, 0.8309], ["O", 0.2304, 0.1686, 0.8075], ["N", 0.1672, 0.3455, 0.6495], ["Al", 0.1993, 0.1263, 0.846], ["Hf", 0.4545, 0.5837, 0.7475], ["Al", 0.8493, 0.6677, 0.8879], ["O", 0.6575, 0.8154, 0.6455], ["Al", 0.1605, 0.9896, 0.6613], ["O", 0.3476, 0.1815, 0.9634], ["Hf", 0.5118, 0.17, 0.9343], ["O", 0.8104, 0.8311, 0.6968], ["Al", 0.6373, 0.7822, 0.6831], ["O", 0.9916, 0.5035, 0.6446], ["O", 0.7212, 0.7088, 0.9087], ["N", 0.331, 0.1525, 0.6513], ["Hf", 0.8547, 0.8589, 0.9375], ["O", 0.4827, 0.4888, 0.6454], ["O", 0.0037, 0.3623, 0.78], ["O", 0.5017, 0.023, 0.7502], ["O", 0.8506, 0.6591, 0.6451], ["O", 0.8309, 0.154, 0.6482], ["O", 0.4299, 0.5592, 0.9104], ["O", 0.7494, 0.9817, 0.8597], ["Hf", 0.8523, 0.1734, 0.7705], ["Al", 0.7254, 0.4801, 0.9372], ["Al", 0.4004, 0.3972, 0.9286], ["O", 0.3021, 0.7856, 0.8459], ["Hf", 0.9811, 0.9776, 0.7273], ["O", 0.0687, 0.8911, 0.6934], ["Al", 0.2006, 0.0966, 0.9371], ["O", 0.4815, 0.983, 0.6441], ["Al", 0.3572, 0.2559, 0.7343], ["N", 0.9456, 0.6367, 0.8538], ["O", 0.1712, 0.8244, 0.9636], ["O", 0.76, 0.7, 0.8112], ["O", 0.6767, 0.1781, 0.7945], ["O", 0.608, 0.9167, 0.6979], ["O", 0.3298, 0.6766, 0.9611], ["N", 0.6618, 0.3269, 0.962], ["Al", 0.9018, 0.1447, 0.8428], ["Al", 0.1659, 0.8728, 0.8944], ["O", 0.9896, 0.8376, 0.905], ["N", 0.2121, 0.2552, 0.9153], ["Al", 0.2628, 0.0784, 0.7774], ["O", 0.8485, 0.5246, 0.9079], ["N", 0.2889, 0.9468, 0.7996], ["O", 0.5247, 0.0128, 0.9635], ["N", 0.8582, 0.0535, 0.8059], ["Al", 0.541, 0.3851, 0.8707], ["O", 0.8389, 0.0258, 0.92], ["Hf", 0.7668, 0.1303, 0.6906], ["O", 0.5462, 0.0653, 0.8527], ["Hf", 0.0111, 0.495, 0.8799], ["O", 0.9192, 0.845, 0.76], ["N", 0.6398, 0.5662, 0.7533], ["O", 0.3126, 0.3939, 0.7309], ["Hf", 0.1109, 0.7572, 0.8214], ["N", 0.6236, 0.3668, 0.8328], ["O", 0.9281, 0.6104, 0.7898], ["Al", 0.4745, 0.9421, 0.7146], ["O", 0.2925, 0.0217, 0.917], ["O", 0.4824, 0.3306, 0.7016], ["O", 0.7587, 0.314, 0.744], ["O", 0.009, 0.9814, 0.6446], ["N", 0.1935, 0.0856, 0.7406], ["Al", 0.8787, 0.454, 0.7205], ["N", 0.663, 0.3311, 0.6476], ["Al", 0.8078, 0.6738, 0.7735], ["Al", 0.5727, 0.682, 0.8859], ["Hf", 0.4323, 0.3547, 0.8083], ["O", 0.5662, 0.1252, 0.6963], ["O", 0.1564, 0.3437, 0.9664], ["O", 0.2047, 0.5199, 0.6931], ["Hf", 0.3478, 0.4338, 0.679], ["O", 0.6333, 0.0999, 0.9123], ["O", 0.4811, 0.5113, 0.962], ["O", 0.6696, 0.5805, 0.8652], ["Al", 0.899, 0.7495, 0.6808], ["N", 0.1819, 0.4805, 0.8615], ["O", 0.153, 0.6983, 0.9064], ["O", 0.1766, 0.8401, 0.6435], ["O", 0.3269, 0.676, 0.6438], ["N", 0.8781, 0.1071, 0.7279], ["N", 0.4491, 0.2501, 0.7699], ["Al", 0.2093, 0.333, 0.8767], ["O", 0.393, 0.5118, 0.7972], ["O", 0.8293, 0.162, 0.9648], ["N", 0.201, 0.6531, 0.7978], ["O", 0.988, 0.3509, 0.909], ["O", 0.9055, 0.3586, 0.6911], ["N", 0.6578, 0.8353, 0.9605], ["Al", 0.6838, 0.0137, 0.9427], ["Al", 0.224, 0.6567, 0.7166], ["Al", 0.0417, 0.5372, 0.7757], ["O", 0.8123, 0.6544, 0.9614], ["Al", 0.065, 0.4162, 0.6676], ["O", 0.0647, 0.169, 0.8584], ["Al", 0.6831, 0.2311, 0.832], ["Al", 0.5075, 0.219, 0.6712], ["Hf", 0.0129, 0.2235, 0.9356], ["Al", 0.3637, 0.9722, 0.8399], ["Al", 0.5924, 0.2089, 0.7631]]}, "definitions": "The barrier for holes is the channel's valence edge less the insulator's, and that for electrons is the insulator's conduction edge less the channel's. By our own rule, the glass's valence edge passes over one filled level for every 20 anions, which in oxides usually puts it 0.2 to 0.7 eV under the highest, and with nitrogen can put it further. Its conduction edge passes over up to as many empty levels that are spread over fewer than ten atoms.", "run_times": ["r²SCAN and HSE06 on the channel's crystal (8 atoms): 8 s on 16 vCPUs (Intel Xeon).", "melt, quench and vibrations of the glass with PET-MAD, 6 runs (122 atoms): 1,788 to 2,610 s each on 4 vCPUs (AMD EPYC, Intel Xeon).", "r²SCAN relaxation of the glass in the DFT code, 6 runs (122 atoms): 153 to 693 s each on 16 vCPUs (AMD EPYC).", "levels of the glass in the DFT code, once with HSE06 and twice with dielectric-dependent PBE0, 6 runs (122 atoms): 315 to 506 s each on 16 vCPUs (AMD EPYC).", "melt and quench of the insulator on the channel with PET-MAD, 10 runs (293 atoms): 1,330 to 4,044 s each on 16 vCPUs (AMD EPYC).", "r²SCAN relaxation of the stack in the DFT code, 10 runs (389 atoms): 214 to 770 s each on 16 vCPUs (AMD EPYC, Intel Xeon)."]}